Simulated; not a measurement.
{"formula": "W5MnIr6", "space_group": "Immm", "property": "plasma frequency and Fermi velocity", "method": {"name": "r²SCAN", "program": "The DFT code and BoltzTraP2 26.3.1", "known_error": "In our tests on 28 metals, its plasma frequencies missed the measured ones by 13% in the median and were mostly too high, most of all in the magnets Fe and FeSn, at 1.7 and 2.6 times the measured."}, "notes": ["BoltzTraP2 interpolated the bands from 5004 irreducible k-points. The sums over the Fermi surface are at 300 K, without spin–orbit coupling. The plasma frequency is Drude's, unscreened. All electrons are taken to have one mean free path λ, which isn't calculated. Correlations that make electrons heavier are left out.", "These are the figures of the magnetic order that is given, and can change much with that order.", "The remaining notes are on the crystal's structure and ground state.", "r²SCAN can give a metal moments that are too large, or that the real one lacks, and can choose the wrong order."], "values": {"plasma_frequency_eV": 4.15, "rms_fermi_velocity_1e5_m_per_s": 4.87, "resistivity_times_mean_free_path_1e-16_ohm_m2": 15.2, "lowest_plasma_frequency_eV": 3.36, "highest_plasma_frequency_eV": 5.2, "resistivity_times_mean_free_path_along_best_axis_1e-16_ohm_m2": 9.2, "resistivity_times_mean_free_path_along_worst_axis_1e-16_ohm_m2": 22.7}, "structure": {"cell": {"a": 3.915, "b": 7.711, "c": 11.713}, "sites": [["W", "2a", 0, 0, 0], ["W", "4i", 0, 0, 0.3301], ["W", "4j", 0.5, 0, 0.1674], ["Mn", "2d", 0.5, 0, 0.5], ["Ir", "4h", 0, 0.2492, 0.5], ["Ir", "8l", 0, 0.2501, 0.1671]], "relaxed_in": "r²SCAN", "starting_structure": "a calculated one from the Alexandria database"}, "ground_state": {"method": "r²SCAN", "program": "dft", "energy_above_hull_meV_per_atom": 49, "magnetic_order": "antiferromagnetic"}, "notes_on_the_results": {"notes": ["The plasma frequency is 5.20 eV along a, 3.64 along c and 3.36 along b, with a root mean square of 4.15. On their own k-mesh, these sums have 0.41 states per eV and atom at the Fermi level.", "The resistivity times λ is 9.20 × 10⁻¹⁶ Ω m² along a, 22.5 along c and 22.7 along b, with a harmonic mean of 15.2."]}, "run_times": {"this_property": ["r²SCAN single point with band energies, 41 runs (24 atoms, 270 k-points, spin-polarised): from 46 s (bands at 120 k-points) to 4.8 min (bands at 278 k-points) on 16 vCPUs, summing to 89 min.", "BoltzTraP2, band interpolation and Boltzmann transport, 5 runs (24 atoms): from 7 s (34 bands, 50 irreducible k-points) to 30 s (36 bands, 1,836 irreducible k-points) on 4 vCPUs (AMD EPYC), summing to 64 s.", "BoltzTraP2, band interpolation and Boltzmann transport (24 atoms, 36 bands, 5,004 irreducible k-points): 1.7 min on 32 vCPUs (Intel Xeon).", "Together these used 25 vCPU-hours."]}}